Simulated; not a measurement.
{"formula": "SrPdAl", "space_group": "Pbcm", "property": "electric field gradients and quadrupole couplings", "method": {"name": "r²SCAN", "program": "our DFT code", "known_error": "In our tests on 74 crystals, 83 quadrupole couplings of various elements lay typically 10% from the measured ones, and within 25% four times in five, though small ones can be far off."}, "notes": ["The gradients are for atoms at rest. Vzz is the tensor's principal value of largest size. A coupling is the size of eQVzz/h, for the isotope's tabulated quadrupole moment Q (Stone, IAEA, INDC(NDS)-0833, 2021).", "The gradient at Pd is what is left of large parts that cancel. In our repeats of gradients over 0.3 × 10²¹ V/m² that passed our other checks, our DFT code's and VASP's sizes differed by over a quarter at 3 of 36 sites of Pd and 12 of 55 of Pt."], "caution": "Some of these results are doubtful; see the notes after them.", "structure": {"cell": {"a": 6.09, "b": 7.95, "c": 5.726}, "sites": [["Sr", "4d", 0.1379, 0.0944, 0.25], ["Pd", "4d", 0.3792, 0.4791, 0.25], ["Al", "4c", 0.5913, 0.25, 0]], "relaxed_in": "r²SCAN", "starting_structure": "a calculated one, made by putting other elements into a structure from the Materials Project or the Crystallography Open Database and relaxing it with the learned potential PET-OMat"}, "values": {"sites": {"Sr": {"Vzz_1e21_V_per_m2": -7.0, "asymmetry": 0.2, "isotope": "87Sr", "quadrupole_coupling_size_MHz": 51.6, "highest_NQR_line_MHz": 8.58}, "Pd": {"Vzz_1e21_V_per_m2": 8.93, "asymmetry": 0.03, "isotope": "105Pd", "quadrupole_coupling_size_MHz": 142, "highest_NQR_line_MHz": 42.7}, "Al": {"Vzz_1e21_V_per_m2": -2.21, "asymmetry": 0.31, "Vzz_axis": "at 21° to its shortest bond (to Pd)", "isotope": "27Al", "quadrupole_coupling_size_MHz": 7.83, "highest_NQR_line_MHz": 2.31}}}, "ground_state": {"method": "r²SCAN", "program": "our DFT code", "energy_above_hull_meV_per_atom": 13, "magnetic_order": "none"}, "notes_on_the_results": {"notes": ["By Löwdin's projections, Al's p orbital along the axis of Vzz holds 0.83 electrons, and the two across it 0.73 each on average. These counts move charge from anions to cations, so they compare only between sites with like neighbours, and to about 0.03 electron. In our tests an imbalance of under 0.2 electron followed the gradient poorly.", "At Sr and Pd, a coarser mesh of k-points may change the gradient by up to a quarter, or by 0.04 × 10²¹ V/m² where it is small.", "The remaining notes are on the crystal's structure and ground state.", "Learned potentials relaxed some other structures of this formula and put them higher, and DFT didn't calculate them, so one may still be lower."]}, "run_times": {"this_property": ["Our DFT code, r²SCAN single point with electric field gradients, 2 runs (12 atoms): 9 s (336 k-points) and 14 s (672 k-points) on 16 vCPUs (AMD EPYC).", "Our DFT code, r²SCAN single point (12 atoms, 336 k-points): 12 s on 16 vCPUs (AMD EPYC).", "Together these used 9.3 vCPU-minutes."]}}